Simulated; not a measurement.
{"formula": "BaSi4O9", "space_group": "P321", "property": "shifts of the vibrations at Γ with pressure", "method": {"name": "harmonic modes at Γ, from force constants by perturbation theory in r²SCAN, in cells with 2% less and more volume, with the shape and atoms relaxed", "program": "The DFT code, with our own scripts for the modes and their slopes", "known_error": "In our tests on 14 insulators without moments, half of 62 measured slopes, all under 10 cm⁻¹ per GPa, were met within 0.4, and nine in ten within 1.1."}, "notes": ["A Grüneisen parameter is −d ln ν/d ln V, and a slope is that times the frequency over the bulk modulus, both at zero pressure and 0 K.", "In our tests, two codes' Grüneisen parameters differed by up to 0.15 for lines above 170 cm⁻¹, and mostly by up to 0.4 for those from 90 to 150, and none under 90 was compared. For a line near 90 cm⁻¹ that pressure softens fast, they were −5.9 and −4.4.", "Polar modes are taken at their transverse frequencies.", "The remaining notes are on the crystal's structure and ground state.", "The measured crystal that matches it was made under high pressure, and may be only metastable at normal pressure.", "A real form can lie above another if it is made at high pressure or temperature. DFT can also misrank two forms, as r²SCAN puts rutile above anatase, and hcp Co above bcc.", "The gap in r²SCAN is typically 20 to 30% too narrow, by our tests."], "structure": {"cell": {"a": 11.266, "c": 4.487}, "sites": [["Ba", "3e", 0.3343, 0, 0], ["Si", "1a", 0, 0, 0], ["Si", "2d", "1/3", "2/3", 0.9032], ["Si", "3f", 0.8188, 0, 0.5], ["Si", "6g", 0.1477, 0.6649, 0.4125], ["O", "3f", 0.5289, 0, 0.5], ["O", "6g", 0.0713, 0.1491, 0.7657], ["O", "6g", 0.1114, 0.7863, 0.33], ["O", "6g", 0.186, 0.6018, 0.1308], ["O", "6g", 0.2586, 0.7406, 0.6759]], "relaxed_in": "r²SCAN", "starting_structure": "a measured one from the Crystallography Open Database"}, "values": {"highest_mode_slope_cm-1_per_GPa": 3.7, "highest_mode_gruneisen_parameter": 0.42, "least_gruneisen_parameter_of_modes_from_50_cm-1": -1.4, "modes": [{"frequency_cm-1": 58, "symmetry": "E", "allowed_in": "Raman and infrared", "gruneisen_parameter": 3.1, "slope_cm-1_per_GPa": 1.5, "kinetic_energy_and_motion": "Ba 99%"}, {"frequency_cm-1": 68, "symmetry": "A2", "allowed_in": "infrared", "gruneisen_parameter": 2.7, "slope_cm-1_per_GPa": 1.5, "kinetic_energy_and_motion": "Ba 68%, O 19%"}, {"frequency_cm-1": 87, "symmetry": "A2", "allowed_in": "infrared", "gruneisen_parameter": -1.4, "slope_cm-1_per_GPa": -1.0, "kinetic_energy_and_motion": "O 58%, Ba 23%, Si 19%"}, {"frequency_cm-1": 98, "symmetry": "E", "allowed_in": "Raman and infrared", "gruneisen_parameter": 2.3, "slope_cm-1_per_GPa": 1.9, "kinetic_energy_and_motion": "Ba 91%"}, {"frequency_cm-1": 104, "symmetry": "A1", "allowed_in": "Raman", "gruneisen_parameter": 1.8, "slope_cm-1_per_GPa": 1.5, "kinetic_energy_and_motion": "Ba 80%"}, {"frequency_cm-1": 113, "symmetry": "A2", "allowed_in": "infrared", "gruneisen_parameter": 1.8, "slope_cm-1_per_GPa": 1.7, "kinetic_energy_and_motion": "Ba 68%, O 20%"}, {"frequency_cm-1": 125, "symmetry": "A1", "allowed_in": "Raman", "gruneisen_parameter": 0.2, "slope_cm-1_per_GPa": 0.2, "kinetic_energy_and_motion": "O 65%, Si 28%"}, {"frequency_cm-1": 125, "symmetry": "E", "allowed_in": "Raman and infrared", "gruneisen_parameter": 3.5, "slope_cm-1_per_GPa": 3.6, "kinetic_energy_and_motion": "Ba 65%, O 21%"}, {"frequency_cm-1": 158, "symmetry": "A2", "allowed_in": "infrared", "gruneisen_parameter": 1.4, "slope_cm-1_per_GPa": 1.9, "kinetic_energy_and_motion": "O 76%, Si 24%"}, {"frequency_cm-1": 162, "symmetry": "E", "allowed_in": "Raman and infrared", "gruneisen_parameter": 0.1, "slope_cm-1_per_GPa": 0.1, "kinetic_energy_and_motion": "O 53%, Si 43%"}, {"frequency_cm-1": 164, "symmetry": "A1", "allowed_in": "Raman", "gruneisen_parameter": 1.5, "slope_cm-1_per_GPa": 2.0, "kinetic_energy_and_motion": "O 60%, Si 28%"}, {"frequency_cm-1": 167, "symmetry": "E", "allowed_in": "Raman and infrared", "gruneisen_parameter": 0.6, "slope_cm-1_per_GPa": 0.9, "kinetic_energy_and_motion": "O 68%, Si 29%"}, {"frequency_cm-1": 191, "symmetry": "A2", "allowed_in": "infrared", "gruneisen_parameter": 0.95, "slope_cm-1_per_GPa": 1.5, "kinetic_energy_and_motion": "O 66%, Si 29%"}, {"frequency_cm-1": 206, "symmetry": "E", "allowed_in": "Raman and infrared", "gruneisen_parameter": 0.98, "slope_cm-1_per_GPa": 1.7, "kinetic_energy_and_motion": "O 74%, Si 25%"}, {"frequency_cm-1": 218, "symmetry": "E", "allowed_in": "Raman and infrared", "gruneisen_parameter": 0.5, "slope_cm-1_per_GPa": 0.9, "kinetic_energy_and_motion": "O 78%, Si 22%"}, {"frequency_cm-1": 231, "symmetry": "E", "allowed_in": "Raman and infrared", "gruneisen_parameter": 0.33, "slope_cm-1_per_GPa": 0.6, "kinetic_energy_and_motion": "O 83%, Si 17%"}, {"frequency_cm-1": 248, "symmetry": "E", "allowed_in": "Raman and infrared", "gruneisen_parameter": 0.61, "slope_cm-1_per_GPa": 1.2, "kinetic_energy_and_motion": "O 85%"}, {"frequency_cm-1": 257, "symmetry": "E", "allowed_in": "Raman and infrared", "gruneisen_parameter": 0.62, "slope_cm-1_per_GPa": 1.3, "kinetic_energy_and_motion": "O 79%, Si 21%"}, {"frequency_cm-1": 267, "symmetry": "E", "allowed_in": "Raman and infrared", "gruneisen_parameter": 0.6, "slope_cm-1_per_GPa": 1.3, "kinetic_energy_and_motion": "O 79%, Si 21%"}, {"frequency_cm-1": 276, "symmetry": "A1", "allowed_in": "Raman", "gruneisen_parameter": -0.33, "slope_cm-1_per_GPa": -0.8, "kinetic_energy_and_motion": "O 69%, Si 30%"}, {"frequency_cm-1": 284, "symmetry": "A2", "allowed_in": "infrared", "gruneisen_parameter": 0.43, "slope_cm-1_per_GPa": 1.0, "kinetic_energy_and_motion": "O 74%, Si 26%"}, {"frequency_cm-1": 288, "symmetry": "A2", "allowed_in": "infrared", "gruneisen_parameter": 0.24, "slope_cm-1_per_GPa": 0.6, "kinetic_energy_and_motion": "O 74%, Si 25%"}, {"frequency_cm-1": 294, "symmetry": "E", "allowed_in": "Raman and infrared", "gruneisen_parameter": 0.31, "slope_cm-1_per_GPa": 0.8, "kinetic_energy_and_motion": "O 80%, Si 20%"}, {"frequency_cm-1": 304, "symmetry": "E", "allowed_in": "Raman and infrared", "gruneisen_parameter": 0.73, "slope_cm-1_per_GPa": 1.8, "kinetic_energy_and_motion": "O 80%, Si 20%"}, {"frequency_cm-1": 315, "symmetry": "A1", "allowed_in": "Raman", "gruneisen_parameter": 0.29, "slope_cm-1_per_GPa": 0.7, "kinetic_energy_and_motion": "O 75%, Si 24%"}, {"frequency_cm-1": 333, "symmetry": "E", "allowed_in": "Raman and infrared", "gruneisen_parameter": -0.19, "slope_cm-1_per_GPa": -0.5, "kinetic_energy_and_motion": "O 53%, Si 47%"}, {"frequency_cm-1": 352, "symmetry": "A1", "allowed_in": "Raman", "gruneisen_parameter": 0.48, "slope_cm-1_per_GPa": 1.4, "kinetic_energy_and_motion": "O 80%, Si 20%"}, {"frequency_cm-1": 359, "symmetry": "A2", "allowed_in": "infrared", "gruneisen_parameter": -0.11, "slope_cm-1_per_GPa": -0.3, "kinetic_energy_and_motion": "Si 52%, O 48%"}, {"frequency_cm-1": 368, "symmetry": "A2", "allowed_in": "infrared", "gruneisen_parameter": 0.32, "slope_cm-1_per_GPa": 1.0, "kinetic_energy_and_motion": "O 68%, Si 32%"}, {"frequency_cm-1": 379, "symmetry": "E", "allowed_in": "Raman and infrared", "gruneisen_parameter": 0.3, "slope_cm-1_per_GPa": 0.9, "kinetic_energy_and_motion": "O 63%, Si 37%"}, {"frequency_cm-1": 392, "symmetry": "A2", "allowed_in": "infrared", "gruneisen_parameter": 0.62, "slope_cm-1_per_GPa": 2.0, "kinetic_energy_and_motion": "O 81%, Si 19%"}, {"frequency_cm-1": 400, "symmetry": "E", "allowed_in": "Raman and infrared", "gruneisen_parameter": 0.15, "slope_cm-1_per_GPa": 0.5, "kinetic_energy_and_motion": "O 51%, Si 49%"}, {"frequency_cm-1": 413, "symmetry": "A1", "allowed_in": "Raman", "gruneisen_parameter": 0.44, "slope_cm-1_per_GPa": 1.5, "kinetic_energy_and_motion": "O 85%, Si 15%"}, {"frequency_cm-1": 450, "symmetry": "E", "allowed_in": "Raman and infrared", "gruneisen_parameter": 0.21, "slope_cm-1_per_GPa": 0.8, "kinetic_energy_and_motion": "O 81%, Si 19%"}, {"frequency_cm-1": 460, "symmetry": "E", "allowed_in": "Raman and infrared", "gruneisen_parameter": 0.22, "slope_cm-1_per_GPa": 0.8, "kinetic_energy_and_motion": "O 64%, Si 36%"}, {"frequency_cm-1": 463, "symmetry": "E", "allowed_in": "Raman and infrared", "gruneisen_parameter": 0.39, "slope_cm-1_per_GPa": 1.5, "kinetic_energy_and_motion": "O 88%"}, {"frequency_cm-1": 488, "symmetry": "E", "allowed_in": "Raman and infrared", "gruneisen_parameter": 0.63, "slope_cm-1_per_GPa": 2.5, "kinetic_energy_and_motion": "O 87%"}, {"frequency_cm-1": 492, "symmetry": "A2", "allowed_in": "infrared", "gruneisen_parameter": 0.55, "slope_cm-1_per_GPa": 2.2, "kinetic_energy_and_motion": "O 75%, Si 25%"}, {"frequency_cm-1": 499, "symmetry": "E", "allowed_in": "Raman and infrared", "gruneisen_parameter": 0.4, "slope_cm-1_per_GPa": 1.6, "kinetic_energy_and_motion": "O 67%, Si 33%"}, {"frequency_cm-1": 503, "symmetry": "A1", "allowed_in": "Raman", "gruneisen_parameter": 0.63, "slope_cm-1_per_GPa": 2.6, "kinetic_energy_and_motion": "O 77%, Si 23%"}, {"frequency_cm-1": 505, "symmetry": "E", "allowed_in": "Raman and infrared", "gruneisen_parameter": 0.45, "slope_cm-1_per_GPa": 1.9, "kinetic_energy_and_motion": "O 65%, Si 35%"}, {"frequency_cm-1": 518, "symmetry": "A2", "allowed_in": "infrared", "gruneisen_parameter": 0.64, "slope_cm-1_per_GPa": 2.7, "kinetic_energy_and_motion": "O 55%, Si 45%"}, {"frequency_cm-1": 519, "symmetry": "A1", "allowed_in": "Raman", "gruneisen_parameter": 0.6, "slope_cm-1_per_GPa": 2.5, "kinetic_energy_and_motion": "O 63%, Si 37%"}, {"frequency_cm-1": 519, "symmetry": "E", "allowed_in": "Raman and infrared", "gruneisen_parameter": 0.63, "slope_cm-1_per_GPa": 2.7, "kinetic_energy_and_motion": "O 78%, Si 22%"}, {"frequency_cm-1": 521, "symmetry": "E", "allowed_in": "Raman and infrared", "gruneisen_parameter": 0.85, "slope_cm-1_per_GPa": 3.6, "kinetic_energy_and_motion": "O 96%"}, {"frequency_cm-1": 529, "symmetry": "A2", "allowed_in": "infrared", "gruneisen_parameter": 0.54, "slope_cm-1_per_GPa": 2.4, "kinetic_energy_and_motion": "O 53%, Si 47%"}, {"frequency_cm-1": 538, "symmetry": "E", "allowed_in": "Raman and infrared", "gruneisen_parameter": 0.41, "slope_cm-1_per_GPa": 1.8, "kinetic_energy_and_motion": "O 54%, Si 46%"}, {"frequency_cm-1": 569, "symmetry": "E", "allowed_in": "Raman and infrared", "gruneisen_parameter": 0.31, "slope_cm-1_per_GPa": 1.4, "kinetic_energy_and_motion": "O 67%, Si 33%"}, {"frequency_cm-1": 585, "symmetry": "A1", "allowed_in": "Raman", "gruneisen_parameter": 0.41, "slope_cm-1_per_GPa": 2.0, "kinetic_energy_and_motion": "O 91%"}, {"frequency_cm-1": 592, "symmetry": "A2", "allowed_in": "infrared", "gruneisen_parameter": 0.71, "slope_cm-1_per_GPa": 3.4, "kinetic_energy_and_motion": "O 99%"}, {"frequency_cm-1": 593, "symmetry": "A1", "allowed_in": "Raman", "gruneisen_parameter": 0.78, "slope_cm-1_per_GPa": 3.8, "kinetic_energy_and_motion": "O 100%"}, {"frequency_cm-1": 602, "symmetry": "E", "allowed_in": "Raman and infrared", "gruneisen_parameter": 0.88, "slope_cm-1_per_GPa": 4.4, "kinetic_energy_and_motion": "O 60%, Si 40%; stretches Si–O"}, {"frequency_cm-1": 603, "symmetry": "A1", "allowed_in": "Raman", "gruneisen_parameter": 0.99, "slope_cm-1_per_GPa": 4.9, "kinetic_energy_and_motion": "O 99%"}, {"frequency_cm-1": 607, "symmetry": "E", "allowed_in": "Raman and infrared", "gruneisen_parameter": 0.86, "slope_cm-1_per_GPa": 4.3, "kinetic_energy_and_motion": "O 70%, Si 30%; stretches Si–O"}, {"frequency_cm-1": 632, "symmetry": "A2", "allowed_in": "infrared", "gruneisen_parameter": 0.92, "slope_cm-1_per_GPa": 4.8, "kinetic_energy_and_motion": "O 56%, Si 44%; stretches Si–O"}, {"frequency_cm-1": 654, "symmetry": "E", "allowed_in": "Raman and infrared", "gruneisen_parameter": 0.95, "slope_cm-1_per_GPa": 5.1, "kinetic_energy_and_motion": "O 53%, Si 47%; stretches Si–O"}, {"frequency_cm-1": 654, "symmetry": "A1", "allowed_in": "Raman", "gruneisen_parameter": 0.76, "slope_cm-1_per_GPa": 4.1, "kinetic_energy_and_motion": "Si 61%, O 39%; stretches Si–O"}, {"frequency_cm-1": 683, "symmetry": "A1", "allowed_in": "Raman", "gruneisen_parameter": 0.93, "slope_cm-1_per_GPa": 5.2, "kinetic_energy_and_motion": "Si 53%, O 47%; stretches Si–O"}, {"frequency_cm-1": 686, "symmetry": "A2", "allowed_in": "infrared", "gruneisen_parameter": 0.88, "slope_cm-1_per_GPa": 5.0, "kinetic_energy_and_motion": "Si 52%, O 48%; stretches Si–O"}, {"frequency_cm-1": 690, "symmetry": "E", "allowed_in": "Raman and infrared", "gruneisen_parameter": 0.87, "slope_cm-1_per_GPa": 4.9, "kinetic_energy_and_motion": "Si 64%, O 36%; stretches Si–O"}, {"frequency_cm-1": 736, "symmetry": "A2", "allowed_in": "infrared", "gruneisen_parameter": 0.58, "slope_cm-1_per_GPa": 3.5, "kinetic_energy_and_motion": "Si 61%, O 39%; stretches Si–O"}, {"frequency_cm-1": 742, "symmetry": "A1", "allowed_in": "Raman", "gruneisen_parameter": 0.55, "slope_cm-1_per_GPa": 3.3, "kinetic_energy_and_motion": "Si 55%, O 45%; stretches Si–O"}, {"frequency_cm-1": 754, "symmetry": "E", "allowed_in": "Raman and infrared", "gruneisen_parameter": 0.65, "slope_cm-1_per_GPa": 4.0, "kinetic_energy_and_motion": "Si 58%, O 42%; stretches Si–O"}, {"frequency_cm-1": 778, "symmetry": "E", "allowed_in": "Raman and infrared", "gruneisen_parameter": 0.55, "slope_cm-1_per_GPa": 3.5, "kinetic_energy_and_motion": "O 62%, Si 38%; stretches Si–O"}, {"frequency_cm-1": 888, "symmetry": "E", "allowed_in": "Raman and infrared", "gruneisen_parameter": 0.62, "slope_cm-1_per_GPa": 4.6, "kinetic_energy_and_motion": "O 67%, Si 33%; stretches Si–O"}, {"frequency_cm-1": 910, "symmetry": "E", "allowed_in": "Raman and infrared", "gruneisen_parameter": 0.63, "slope_cm-1_per_GPa": 4.7, "kinetic_energy_and_motion": "O 73%, Si 27%; stretches Si–O"}, {"frequency_cm-1": 913, "symmetry": "A2", "allowed_in": "infrared", "gruneisen_parameter": 0.75, "slope_cm-1_per_GPa": 5.6, "kinetic_energy_and_motion": "O 73%, Si 27%; stretches Si–O"}, {"frequency_cm-1": 927, "symmetry": "E", "allowed_in": "Raman and infrared", "gruneisen_parameter": 0.74, "slope_cm-1_per_GPa": 5.7, "kinetic_energy_and_motion": "O 77%, Si 23%; stretches Si–O"}, {"frequency_cm-1": 937, "symmetry": "A2", "allowed_in": "infrared", "gruneisen_parameter": 0.62, "slope_cm-1_per_GPa": 4.8, "kinetic_energy_and_motion": "O 54%, Si 46%; stretches Si–O"}, {"frequency_cm-1": 957, "symmetry": "A1", "allowed_in": "Raman", "gruneisen_parameter": 0.58, "slope_cm-1_per_GPa": 4.6, "kinetic_energy_and_motion": "O 83%, Si 17%; stretches Si–O"}, {"frequency_cm-1": 961, "symmetry": "E", "allowed_in": "Raman and infrared", "gruneisen_parameter": 0.73, "slope_cm-1_per_GPa": 5.8, "kinetic_energy_and_motion": "O 79%, Si 21%; stretches Si–O"}, {"frequency_cm-1": 971, "symmetry": "A1", "allowed_in": "Raman", "gruneisen_parameter": 0.52, "slope_cm-1_per_GPa": 4.2, "kinetic_energy_and_motion": "O 62%, Si 38%; stretches Si–O"}, {"frequency_cm-1": 972, "symmetry": "A2", "allowed_in": "infrared", "gruneisen_parameter": 0.52, "slope_cm-1_per_GPa": 4.2, "kinetic_energy_and_motion": "O 77%, Si 23%; stretches Si–O"}, {"frequency_cm-1": 973, "symmetry": "E", "allowed_in": "Raman and infrared", "gruneisen_parameter": 0.64, "slope_cm-1_per_GPa": 5.1, "kinetic_energy_and_motion": "O 66%, Si 34%; stretches Si–O"}, {"frequency_cm-1": 991, "symmetry": "E", "allowed_in": "Raman and infrared", "gruneisen_parameter": 0.7, "slope_cm-1_per_GPa": 5.7, "kinetic_energy_and_motion": "O 70%, Si 30%; stretches Si–O"}, {"frequency_cm-1": 1008, "symmetry": "E", "allowed_in": "Raman and infrared", "gruneisen_parameter": 0.6, "slope_cm-1_per_GPa": 5.0, "kinetic_energy_and_motion": "O 73%, Si 27%; stretches Si–O"}, {"frequency_cm-1": 1018, "symmetry": "E", "allowed_in": "Raman and infrared", "gruneisen_parameter": 0.69, "slope_cm-1_per_GPa": 5.8, "kinetic_energy_and_motion": "O 71%, Si 29%; stretches Si–O"}, {"frequency_cm-1": 1025, "symmetry": "A2", "allowed_in": "infrared", "gruneisen_parameter": 0.68, "slope_cm-1_per_GPa": 5.7, "kinetic_energy_and_motion": "O 80%, Si 20%; stretches Si–O"}, {"frequency_cm-1": 1027, "symmetry": "A1", "allowed_in": "Raman", "gruneisen_parameter": 0.54, "slope_cm-1_per_GPa": 4.6, "kinetic_energy_and_motion": "O 77%, Si 23%; stretches Si–O"}, {"frequency_cm-1": 1059, "symmetry": "A1", "allowed_in": "Raman", "gruneisen_parameter": 0.6, "slope_cm-1_per_GPa": 5.2, "kinetic_energy_and_motion": "O 69%, Si 31%; stretches Si–O"}, {"frequency_cm-1": 1061, "symmetry": "E", "allowed_in": "Raman and infrared", "gruneisen_parameter": 0.58, "slope_cm-1_per_GPa": 5.1, "kinetic_energy_and_motion": "O 67%, Si 33%; stretches Si–O"}, {"frequency_cm-1": 1075, "symmetry": "A2", "allowed_in": "infrared", "gruneisen_parameter": 0.42, "slope_cm-1_per_GPa": 3.7, "kinetic_energy_and_motion": "O 70%, Si 30%; stretches Si–O"}], "bulk_modulus_GPa": 121, "percent_change_of_axes_for_1_percent_of_volume": {"a": 0.34, "c": 0.31}}, "ground_state": {"method": "r²SCAN", "program": "dft", "energy_above_hull_meV_per_atom": 30, "magnetic_order": "none"}, "notes_on_the_results": {"notes": ["A separate calculation of its harmonic spectrum, by frozen waves, found no imaginary mode at its own wavevectors.", "The remaining notes are on the crystal's structure and ground state.", "The crystal's relaxation began in space group P3 with 42 atoms in the primitive cell, and ended within 0.03 Å of the higher symmetry of space group P321.", "Another structure of this formula, one from the Materials Project in space group P-6c2, lies 21 meV per atom below the crystal."]}, "run_times": {"this_property": ["r²SCAN relaxation in a fixed cell, 5 runs (42 atoms, 108 k-points): from 21 s (1 step) to 43 s (5 steps) on 16 vCPUs (AMD EPYC), summing to 2.8 min.", "r²SCAN DFPT Γ-point phonons with their ground state, 3 runs (42 atoms, 20 k-points): 92 s to 1.8 min each on 16 vCPUs (AMD EPYC), summing to 5.1 min.", "Together these used 2.1 vCPU-hours."]}}